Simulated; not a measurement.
{"series": "A molecule breaks one of its bonds on a bare surface (the etchant: ClF₃)", "what_changes": "the surface and its site", "about": "These values are gathered from the members' own records, and the series may have further members that aren't given here. A pair of members is compared in the methods that have both. The methods disagree on it if two put it in opposite orders, each by more than any stated margin, and it's otherwise too close to tell if one is within that margin. Signs are counted likewise. A percentage is null where the mean size is within the margin. Agreement between methods doesn't show that they're right.", "quantities": [{"quantity": "the barrier from the lowest earlier minimum on the surface to the saddle, in eV", "methods_and_checks": [{"for": ["a free monolayer of MoS₂", "bare 4H-SiC(11-20)", "bare GaP(110)", "bare InP(110)", "bare NiO(100)", "bare Si(111), with adatoms and rest atoms (2×2)", "bare amorphous HfO₂", "bare anatase TiO₂(001)", "bare monoclinic HfO₂(-111)", "bare monoclinic HfO₂(001)", "bare monoclinic WO₃(001)", "bare monoclinic ZrO₂(001)", "bare rutile TiO₂(110)", "bare tetragonal SrTiO₃(001), SrO-ended", "bare tetragonal SrTiO₃(001), TiO₂-ended", "bare zinc-blende ZnS(110)", "bare α-MoO₃(010)"], "about": "Plane-wave PAW DFT on slabs in the DFT code, with no zero-point terms. A learned potential proposed the structures, r²SCAN+rVV10 converged them, and any other method is a single point on those. This sort of step hasn't been checked against measurements. Where 17 saddles from the same search were set against experiments, mostly for small molecules on silicon and metals, r²SCAN+rVV10's energy from the gas was off by 0.38 eV on average (70% of their mean size), and too low in 16. RPBE has no dispersion term, so can put a state that dispersion binds, as it does a large adsorbed molecule, far too high. The methods' agreement is therefore also counted without it."}, {"for": ["a free sheet of graphene", "bare Ag(111)", "bare Al(111)", "bare Au(111)", "bare C54-TiSi₂(001)", "bare CoSi₂(111), ending in a Si–Co–Si trilayer", "bare Ir(111)", "bare IrO₂(110)", "bare Mo(110)", "bare Nb(110)", "bare NiAl(110)", "bare NiSi(010), in the setting Pnma, whose b is the shortest axis", "bare Pt(111)", "bare Re(0001)", "bare Rh(111)", "bare Ru(0001)", "bare Ru(10-10)", "bare RuAl(110)", "bare Ta(110)", "bare TaC(100)", "bare TiC(100)", "bare TiN(100)", "bare TiN(111), ending in Ti", "bare W(110)", "bare WC(0001), ending in W", "bare ZrN(100)", "bare cubic TaN(100), distorted", "bare β-Mo₂N(001)", "bare θ-TaN(0001), ending in Ta"], "about": "Plane-wave PAW DFT on slabs in the DFT code, with no zero-point terms. A learned potential proposed the structures, r²SCAN+rVV10 converged them, and any other method is a single point on those. This sort of step hasn't been checked against measurements. Where 17 saddles from the same search were set against experiments, mostly for small molecules on silicon and metals, r²SCAN+rVV10's energy from the gas was off by 0.38 eV on average (70% of their mean size), and too low in 16. In a related check of 14 measured bonds of H, O, Cl and I atoms to metals, r²SCAN+rVV10 overbound by a mean 12% (28% in the four with a halogen), where RPBE erred by 5%. RPBE has no dispersion term, so can put a state that dispersion binds, as it does a large adsorbed molecule, far too high. The methods' agreement is therefore also counted without it."}, {"for": ["bare Co(0001)", "bare Ni(100)", "bare Ni(111)", "bare Pd(111)", "bare RuO₂(110)", "bare Ti(0001)"], "about": "Plane-wave PAW DFT on slabs in the DFT code, with no zero-point terms. A learned potential proposed the structures, r²SCAN+rVV10 converged them, and any other method is a single point on those. This sort of step hasn't been checked against measurements. Where 17 saddles from the same search were set against experiments, mostly for small molecules on silicon and metals, r²SCAN+rVV10's energy from the gas was off by 0.38 eV on average (70% of their mean size), and too low in 16. In a related check of 14 measured bonds of H, O, Cl and I atoms to metals, r²SCAN+rVV10 overbound by a mean 12% (28% in the four with a halogen), where RPBE erred by 5%. The methods' agreement is therefore also counted without them."}], "members": [{"member": "a free monolayer of MoS₂", "r²SCAN+rVV10": 0.39, "HSE06-D3(BJ)": 0.74, "rev-vdW-DF2": 0.19, "RPBE": 0.16}, {"member": "a free sheet of graphene", "r²SCAN+rVV10": 0.31, "rev-vdW-DF2": 0.24, "RPBE": 0.35}, {"member": "bare 4H-SiC(11-20)", "note": "A path with no barrier was found."}, {"member": "bare Ag(111)", "note": "A path with no barrier was found."}, {"member": "bare Al(111)", "note": "A path with no barrier was found."}, {"member": "bare Au(111)", "note": "A path with no barrier was found."}, {"member": "bare C54-TiSi₂(001)", "note": "A path with no barrier was found."}, {"member": "bare Co(0001)", "note": "A path with no barrier was found."}, {"member": "bare CoSi₂(111), ending in a Si–Co–Si trilayer", "note": "A path with no barrier was found."}, {"member": "bare GaP(110)", "note": "A path with no barrier was found."}, {"member": "bare InP(110)", "note": "A path with no barrier was found."}, {"member": "bare Ir(111)", "note": "A path with no barrier was found."}, {"member": "bare IrO₂(110)", "note": "A path with no barrier was found."}, {"member": "bare Mo(110)", "note": "A path with no barrier was found."}, {"member": "bare Nb(110)", "note": "A path with no barrier was found."}, {"member": "bare Ni(100)", "note": "A path with no barrier was found."}, {"member": "bare Ni(111)", "note": "A path with no barrier was found."}, {"member": "bare NiAl(110)", "note": "A path with no barrier was found."}, {"member": "bare NiO(100)", "note": "A path with no barrier was found."}, {"member": "bare NiSi(010), in the setting Pnma, whose b is the shortest axis", "note": "A path with no barrier was found."}, {"member": "bare Pd(111)", "note": "A path with no barrier was found."}, {"member": "bare Pt(111)", "note": "A path with no barrier was found."}, {"member": "bare Re(0001)", "note": "A path with no barrier was found."}, {"member": "bare Rh(111)", "note": "A path with no barrier was found."}, {"member": "bare Ru(0001)", "note": "A path with no barrier was found."}, {"member": "bare Ru(10-10)", "note": "A path with no barrier was found."}, {"member": "bare RuAl(110)", "note": "A path with no barrier was found."}, {"member": "bare RuO₂(110)", "note": "A path with no barrier was found."}, {"member": "bare Si(111), with adatoms and rest atoms (2×2)", "note": "A path with no barrier was found."}, {"member": "bare Ta(110)", "note": "A path with no barrier was found."}, {"member": "bare TaC(100)", "note": "A path with no barrier was found."}, {"member": "bare Ti(0001)", "note": "A path with no barrier was found."}, {"member": "bare TiC(100)", "note": "A path with no barrier was found."}, {"member": "bare TiN(100)", "note": "A path with no barrier was found."}, {"member": "bare TiN(111), ending in Ti", "note": "A path with no barrier was found."}, {"member": "bare W(110)", "note": "A path with no barrier was found."}, {"member": "bare WC(0001), ending in W", "note": "A path with no barrier was found."}, {"member": "bare ZrN(100)", "note": "A path with no barrier was found."}, {"member": "bare amorphous HfO₂", "note": "A path with no barrier was found."}, {"member": "bare anatase TiO₂(001)", "note": "A path with no barrier was found."}, {"member": "bare cubic TaN(100), distorted", "note": "A path with no barrier was found."}, {"member": "bare monoclinic HfO₂(-111)", "note": "No path was found."}, {"member": "bare monoclinic HfO₂(001)", "note": "A path with no barrier was found."}, {"member": "bare monoclinic WO₃(001)", "note": "Only a part of the step has a saddle."}, {"member": "bare monoclinic ZrO₂(001)", "note": "A path with no barrier was found."}, {"member": "bare rutile TiO₂(110)", "note": "A path with no barrier was found."}, {"member": "bare tetragonal SrTiO₃(001), SrO-ended", "note": "A path with no barrier was found."}, {"member": "bare tetragonal SrTiO₃(001), TiO₂-ended", "note": "Its own record lists a doubt.", "r²SCAN+rVV10": 0.12, "HSE06-D3(BJ)": 0.0, "rev-vdW-DF2": 0.17, "RPBE": 0.1}, {"member": "bare zinc-blende ZnS(110)", "note": "Its own record lists a doubt. Its path leads to ClF₂ (on 1 S and 1 Zn) + F (on 1 Zn), in a form 1.66 eV above the lowest product found in r²SCAN+rVV10. The barrier to that one wasn't calculated.", "r²SCAN+rVV10": 0.08, "HSE06-D3(BJ)": 0.19, "rev-vdW-DF2": 0.08, "RPBE": 0.25}, {"member": "bare α-MoO₃(010)", "note": "Its own record lists a doubt. Its path leads to ClF₂ (on 1 O) + F (on 1 Mo), in a form 0.61 eV above the lowest product found in r²SCAN+rVV10. The barrier to that one wasn't calculated.", "r²SCAN+rVV10": 0.45, "HSE06-D3(BJ)": 0.73, "rev-vdW-DF2": 0.39, "RPBE": 0.69, "ωB97M-V": 0.84}, {"member": "bare β-Mo₂N(001)", "note": "A path with no barrier was found."}, {"member": "bare θ-TaN(0001), ending in Ta", "note": "A path with no barrier was found."}], "agreement": {"margin": 0.03, "all methods but RPBE": {"on_each_member's_sign": {"agree": 4, "disagree": 0, "too_close_to_tell": 1}, "on_each_pair's_order": {"agree": 6, "disagree": 2, "too_close_to_tell": 2}}, "all methods": {"on_each_member's_sign": {"agree": 4, "disagree": 0, "too_close_to_tell": 1}, "on_each_pair's_order": {"agree": 5, "disagree": 3, "too_close_to_tell": 2}}, "rev-vdW-DF2 against r²SCAN+rVV10": {"on_each_member's_sign": {"agree": 5, "disagree": 0}, "on_each_pair's_order": {"agree": 8, "disagree": 1, "too_close_to_tell": 1}, "mean_difference": -0.056, "mean_absolute_difference_as_percent_of_the_mean_size": 28.1, "mean_absolute_difference_in_changes_between_members_as_percent_of_their_mean_size": 56.4}, "HSE06-D3(BJ) against r²SCAN+rVV10": {"on_each_member's_sign": {"agree": 3, "disagree": 0, "too_close_to_tell": 1}, "on_each_pair's_order": {"agree": 4, "disagree": 1, "too_close_to_tell": 1}, "mean_difference": 0.155, "mean_absolute_difference_as_percent_of_the_mean_size": 82.7, "mean_absolute_difference_in_changes_between_members_as_percent_of_their_mean_size": 114.5}, "RPBE against r²SCAN+rVV10": {"on_each_member's_sign": {"agree": 5, "disagree": 0}, "on_each_pair's_order": {"agree": 7, "disagree": 3}, "mean_difference": 0.04, "mean_absolute_difference_as_percent_of_the_mean_size": 51.9, "mean_absolute_difference_in_changes_between_members_as_percent_of_their_mean_size": 111.9}}}, {"quantity": "the largest rise on the whole way from the reactants to the products, any desorption included, in eV", "methods_and_checks": [{"for": ["a free monolayer of MoS₂", "bare 4H-SiC(11-20)", "bare GaP(110)", "bare InP(110)", "bare NiO(100)", "bare Si(111), with adatoms and rest atoms (2×2)", "bare amorphous HfO₂", "bare anatase TiO₂(001)", "bare monoclinic HfO₂(-111)", "bare monoclinic HfO₂(001)", "bare monoclinic WO₃(001)", "bare monoclinic ZrO₂(001)", "bare rutile TiO₂(110)", "bare tetragonal SrTiO₃(001), SrO-ended", "bare tetragonal SrTiO₃(001), TiO₂-ended", "bare zinc-blende ZnS(110)", "bare α-MoO₃(010)"], "about": "Plane-wave PAW DFT on slabs in the DFT code, with no zero-point terms. A learned potential proposed the structures, r²SCAN+rVV10 converged them, and any other method is a single point on those. This sort of step hasn't been checked against measurements. Where 17 saddles from the same search were set against experiments, mostly for small molecules on silicon and metals, r²SCAN+rVV10's energy from the gas was off by 0.38 eV on average (70% of their mean size), and too low in 16. RPBE has no dispersion term, so can put a state that dispersion binds, as it does a large adsorbed molecule, far too high. The methods' agreement is therefore also counted without it."}, {"for": ["a free sheet of graphene", "bare Ag(111)", "bare Al(111)", "bare Au(111)", "bare C54-TiSi₂(001)", "bare CoSi₂(111), ending in a Si–Co–Si trilayer", "bare Ir(111)", "bare IrO₂(110)", "bare Mo(110)", "bare Nb(110)", "bare NiAl(110)", "bare NiSi(010), in the setting Pnma, whose b is the shortest axis", "bare Pt(111)", "bare Re(0001)", "bare Rh(111)", "bare Ru(0001)", "bare Ru(10-10)", "bare RuAl(110)", "bare Ta(110)", "bare TaC(100)", "bare TiC(100)", "bare TiN(100)", "bare TiN(111), ending in Ti", "bare W(110)", "bare WC(0001), ending in W", "bare ZrN(100)", "bare cubic TaN(100), distorted", "bare β-Mo₂N(001)", "bare θ-TaN(0001), ending in Ta"], "about": "Plane-wave PAW DFT on slabs in the DFT code, with no zero-point terms. A learned potential proposed the structures, r²SCAN+rVV10 converged them, and any other method is a single point on those. This sort of step hasn't been checked against measurements. Where 17 saddles from the same search were set against experiments, mostly for small molecules on silicon and metals, r²SCAN+rVV10's energy from the gas was off by 0.38 eV on average (70% of their mean size), and too low in 16. In a related check of 14 measured bonds of H, O, Cl and I atoms to metals, r²SCAN+rVV10 overbound by a mean 12% (28% in the four with a halogen), where RPBE erred by 5%. RPBE has no dispersion term, so can put a state that dispersion binds, as it does a large adsorbed molecule, far too high. The methods' agreement is therefore also counted without it."}, {"for": ["bare Co(0001)", "bare Ni(100)", "bare Ni(111)", "bare Pd(111)", "bare RuO₂(110)", "bare Ti(0001)"], "about": "Plane-wave PAW DFT on slabs in the DFT code, with no zero-point terms. A learned potential proposed the structures, r²SCAN+rVV10 converged them, and any other method is a single point on those. This sort of step hasn't been checked against measurements. Where 17 saddles from the same search were set against experiments, mostly for small molecules on silicon and metals, r²SCAN+rVV10's energy from the gas was off by 0.38 eV on average (70% of their mean size), and too low in 16. In a related check of 14 measured bonds of H, O, Cl and I atoms to metals, r²SCAN+rVV10 overbound by a mean 12% (28% in the four with a halogen), where RPBE erred by 5%. The methods' agreement is therefore also counted without them."}], "members": [{"member": "a free monolayer of MoS₂", "r²SCAN+rVV10": 0.39, "HSE06-D3(BJ)": 0.74, "rev-vdW-DF2": 0.19, "RPBE": 0.23}, {"member": "a free sheet of graphene", "r²SCAN+rVV10": 0.31, "rev-vdW-DF2": 0.24, "RPBE": 0.35}, {"member": "bare 4H-SiC(11-20)", "note": "No saddle was found. Its own record lists a doubt.", "r²SCAN+rVV10": 0.0}, {"member": "bare Ag(111)", "note": "No saddle was found.", "r²SCAN+rVV10": 0.0}, {"member": "bare Al(111)", "note": "No saddle was found. Its own record lists a doubt. Its path starts with one bond already parted, for which no saddle was located.", "r²SCAN+rVV10": 0.0}, {"member": "bare Au(111)", "note": "A path with no barrier was found. The rise from the adsorbed complex is unknown."}, {"member": "bare C54-TiSi₂(001)", "note": "No saddle was found. Its own record lists a doubt.", "r²SCAN+rVV10": 0.0}, {"member": "bare Co(0001)", "note": "No saddle was found. Its own record lists a doubt.", "r²SCAN+rVV10": 0.0}, {"member": "bare CoSi₂(111), ending in a Si–Co–Si trilayer", "note": "No saddle was found. Its own record lists a doubt.", "r²SCAN+rVV10": 0.0}, {"member": "bare GaP(110)", "note": "No saddle was found. Its own record lists a doubt.", "r²SCAN+rVV10": 0.0}, {"member": "bare InP(110)", "note": "No saddle was found.", "r²SCAN+rVV10": 0.0}, {"member": "bare Ir(111)", "note": "No saddle was found. Its own record lists a doubt.", "r²SCAN+rVV10": 0.0}, {"member": "bare IrO₂(110)", "note": "No saddle was found. Its own record lists a doubt.", "r²SCAN+rVV10": 0.0}, {"member": "bare Mo(110)", "note": "No saddle was found. Its own record lists a doubt. Its path starts with one bond already parted, for which no saddle was located.", "r²SCAN+rVV10": 0.0}, {"member": "bare Nb(110)", "note": "No saddle was found. Its own record lists a doubt.", "r²SCAN+rVV10": 0.0}, {"member": "bare Ni(100)", "note": "No saddle was found. Its own record lists a doubt.", "r²SCAN+rVV10": 0.0}, {"member": "bare Ni(111)", "note": "No saddle was found. Its own record lists a doubt.", "r²SCAN+rVV10": 0.0}, {"member": "bare NiAl(110)", "note": "No saddle was found. Its own record lists a doubt.", "r²SCAN+rVV10": 0.0}, {"member": "bare NiO(100)", "note": "No saddle was found. Its own record lists a doubt.", "r²SCAN+rVV10": 0.0}, {"member": "bare NiSi(010), in the setting Pnma, whose b is the shortest axis", "note": "No saddle was found. Its own record lists a doubt.", "r²SCAN+rVV10": 0.0}, {"member": "bare Pd(111)", "note": "No saddle was found. Its own record lists a doubt.", "r²SCAN+rVV10": 0.0}, {"member": "bare Pt(111)", "note": "No saddle was found. Its own record lists a doubt.", "r²SCAN+rVV10": 0.0}, {"member": "bare Re(0001)", "note": "No saddle was found. Its own record lists a doubt.", "r²SCAN+rVV10": 0.0}, {"member": "bare Rh(111)", "note": "No saddle was found. Its own record lists a doubt.", "r²SCAN+rVV10": 0.0}, {"member": "bare Ru(0001)", "note": "No saddle was found. Its own record lists a doubt.", "r²SCAN+rVV10": 0.0}, {"member": "bare Ru(10-10)", "note": "No saddle was found. Its own record lists a doubt. Its path starts with one bond already parted, for which no saddle was located.", "r²SCAN+rVV10": 0.0}, {"member": "bare RuAl(110)", "note": "No saddle was found. Its own record lists a doubt.", "r²SCAN+rVV10": 0.0}, {"member": "bare RuO₂(110)", "note": "No saddle was found. Its own record lists a doubt.", "r²SCAN+rVV10": 0.0}, {"member": "bare Si(111), with adatoms and rest atoms (2×2)", "note": "No saddle was found. Its own record lists a doubt.", "r²SCAN+rVV10": 0.0}, {"member": "bare Ta(110)", "note": "No saddle was found. Its own record lists a doubt.", "r²SCAN+rVV10": 0.0}, {"member": "bare TaC(100)", "note": "No saddle was found. Its own record lists a doubt.", "r²SCAN+rVV10": 0.0}, {"member": "bare Ti(0001)", "note": "No saddle was found. Its own record lists a doubt. Its path starts with one bond already parted, for which no saddle was located.", "r²SCAN+rVV10": 0.0}, {"member": "bare TiC(100)", "note": "No saddle was found. Its own record lists a doubt.", "r²SCAN+rVV10": 0.0}, {"member": "bare TiN(100)", "note": "No saddle was found. Its own record lists a doubt.", "r²SCAN+rVV10": 0.0}, {"member": "bare TiN(111), ending in Ti", "note": "No saddle was found. Its own record lists a doubt.", "r²SCAN+rVV10": 0.0}, {"member": "bare W(110)", "note": "No saddle was found. Its own record lists a doubt.", "r²SCAN+rVV10": 0.0}, {"member": "bare WC(0001), ending in W", "note": "No saddle was found. Its own record lists a doubt.", "r²SCAN+rVV10": 0.0}, {"member": "bare ZrN(100)", "note": "No saddle was found. Its own record lists a doubt.", "r²SCAN+rVV10": 0.0}, {"member": "bare amorphous HfO₂", "note": "No saddle was found. Its own record lists a doubt.", "r²SCAN+rVV10": 0.0}, {"member": "bare anatase TiO₂(001)", "note": "No saddle was found. Its own record lists a doubt.", "r²SCAN+rVV10": 0.0}, {"member": "bare cubic TaN(100), distorted", "note": "No saddle was found. Its own record lists a doubt.", "r²SCAN+rVV10": 0.0}, {"member": "bare monoclinic HfO₂(-111)", "note": "No path was found."}, {"member": "bare monoclinic HfO₂(001)", "note": "No saddle was found. Its own record lists a doubt.", "r²SCAN+rVV10": 0.0}, {"member": "bare monoclinic WO₃(001)", "note": "Only a part of the step has a saddle."}, {"member": "bare monoclinic ZrO₂(001)", "note": "No saddle was found. Its own record lists a doubt.", "r²SCAN+rVV10": 0.0}, {"member": "bare rutile TiO₂(110)", "note": "A path with no barrier was found. The rise from the adsorbed complex is unknown."}, {"member": "bare tetragonal SrTiO₃(001), SrO-ended", "note": "No saddle was found. Its own record lists a doubt.", "r²SCAN+rVV10": 0.0}, {"member": "bare tetragonal SrTiO₃(001), TiO₂-ended", "note": "Its own record lists a doubt.", "r²SCAN+rVV10": 0.12, "HSE06-D3(BJ)": 0.0, "rev-vdW-DF2": 0.17, "RPBE": 0.1}, {"member": "bare zinc-blende ZnS(110)", "note": "Its own record lists a doubt. Its path leads to ClF₂ (on 1 S and 1 Zn) + F (on 1 Zn), in a form 1.66 eV above the lowest product found in r²SCAN+rVV10. The barrier to that one wasn't calculated.", "r²SCAN+rVV10": 0.08, "HSE06-D3(BJ)": 0.19, "rev-vdW-DF2": 0.08, "RPBE": 0.25}, {"member": "bare α-MoO₃(010)", "note": "Its own record lists a doubt. Its path leads to ClF₂ (on 1 O) + F (on 1 Mo), in a form 0.61 eV above the lowest product found in r²SCAN+rVV10. The barrier to that one wasn't calculated.", "r²SCAN+rVV10": 0.45, "HSE06-D3(BJ)": 0.73, "rev-vdW-DF2": 0.39, "RPBE": 0.99, "ωB97M-V": 0.84}, {"member": "bare β-Mo₂N(001)", "note": "No saddle was found. Its own record lists a doubt.", "r²SCAN+rVV10": 0.0}, {"member": "bare θ-TaN(0001), ending in Ta", "note": "No saddle was found. Its own record lists a doubt.", "r²SCAN+rVV10": 0.0}], "agreement": {"margin": 0.03, "all methods but RPBE": {"on_each_member's_sign": {"agree": 4, "disagree": 0, "too_close_to_tell": 1}, "on_each_pair's_order": {"agree": 6, "disagree": 2, "too_close_to_tell": 2}}, "all methods": {"on_each_member's_sign": {"agree": 4, "disagree": 0, "too_close_to_tell": 1}, "on_each_pair's_order": {"agree": 5, "disagree": 2, "too_close_to_tell": 3}}, "rev-vdW-DF2 against r²SCAN+rVV10": {"on_each_member's_sign": {"agree": 5, "disagree": 0}, "on_each_pair's_order": {"agree": 8, "disagree": 1, "too_close_to_tell": 1}, "mean_difference": -0.056, "mean_absolute_difference_as_percent_of_the_mean_size": 28.1, "mean_absolute_difference_in_changes_between_members_as_percent_of_their_mean_size": 56.4}, "HSE06-D3(BJ) against r²SCAN+rVV10": {"on_each_member's_sign": {"agree": 3, "disagree": 0, "too_close_to_tell": 1}, "on_each_pair's_order": {"agree": 4, "disagree": 1, "too_close_to_tell": 1}, "mean_difference": 0.155, "mean_absolute_difference_as_percent_of_the_mean_size": 82.7, "mean_absolute_difference_in_changes_between_members_as_percent_of_their_mean_size": 114.5}, "RPBE against r²SCAN+rVV10": {"on_each_member's_sign": {"agree": 5, "disagree": 0}, "on_each_pair's_order": {"agree": 7, "disagree": 2, "too_close_to_tell": 1}, "mean_difference": 0.114, "mean_absolute_difference_as_percent_of_the_mean_size": 68.9, "mean_absolute_difference_in_changes_between_members_as_percent_of_their_mean_size": 157.4}}}, {"quantity": "the saddle's energy from the gas, in eV", "methods_and_checks": [{"for": ["a free monolayer of MoS₂", "bare 4H-SiC(11-20)", "bare GaP(110)", "bare InP(110)", "bare NiO(100)", "bare Si(111), with adatoms and rest atoms (2×2)", "bare amorphous HfO₂", "bare anatase TiO₂(001)", "bare monoclinic HfO₂(-111)", "bare monoclinic HfO₂(001)", "bare monoclinic WO₃(001)", "bare monoclinic ZrO₂(001)", "bare rutile TiO₂(110)", "bare tetragonal SrTiO₃(001), SrO-ended", "bare tetragonal SrTiO₃(001), TiO₂-ended", "bare zinc-blende ZnS(110)", "bare α-MoO₃(010)"], "about": "Plane-wave PAW DFT on slabs in the DFT code, with no zero-point terms. A learned potential proposed the structures, r²SCAN+rVV10 converged them, and any other method is a single point on those. This sort of step hasn't been checked against measurements. Where 17 saddles from the same search were set against experiments, mostly for small molecules on silicon and metals, r²SCAN+rVV10's energy from the gas was off by 0.38 eV on average (70% of their mean size), and too low in 16. RPBE has no dispersion term, so can put a state that dispersion binds, as it does a large adsorbed molecule, far too high. The methods' agreement is therefore also counted without it."}, {"for": ["a free sheet of graphene", "bare Ag(111)", "bare Al(111)", "bare Au(111)", "bare C54-TiSi₂(001)", "bare CoSi₂(111), ending in a Si–Co–Si trilayer", "bare Ir(111)", "bare IrO₂(110)", "bare Mo(110)", "bare Nb(110)", "bare NiAl(110)", "bare NiSi(010), in the setting Pnma, whose b is the shortest axis", "bare Pt(111)", "bare Re(0001)", "bare Rh(111)", "bare Ru(0001)", "bare Ru(10-10)", "bare RuAl(110)", "bare Ta(110)", "bare TaC(100)", "bare TiC(100)", "bare TiN(100)", "bare TiN(111), ending in Ti", "bare W(110)", "bare WC(0001), ending in W", "bare ZrN(100)", "bare cubic TaN(100), distorted", "bare β-Mo₂N(001)", "bare θ-TaN(0001), ending in Ta"], "about": "Plane-wave PAW DFT on slabs in the DFT code, with no zero-point terms. A learned potential proposed the structures, r²SCAN+rVV10 converged them, and any other method is a single point on those. This sort of step hasn't been checked against measurements. Where 17 saddles from the same search were set against experiments, mostly for small molecules on silicon and metals, r²SCAN+rVV10's energy from the gas was off by 0.38 eV on average (70% of their mean size), and too low in 16. In a related check of 14 measured bonds of H, O, Cl and I atoms to metals, r²SCAN+rVV10 overbound by a mean 12% (28% in the four with a halogen), where RPBE erred by 5%. RPBE has no dispersion term, so can put a state that dispersion binds, as it does a large adsorbed molecule, far too high. The methods' agreement is therefore also counted without it."}, {"for": ["bare Co(0001)", "bare Ni(100)", "bare Ni(111)", "bare Pd(111)", "bare RuO₂(110)", "bare Ti(0001)"], "about": "Plane-wave PAW DFT on slabs in the DFT code, with no zero-point terms. A learned potential proposed the structures, r²SCAN+rVV10 converged them, and any other method is a single point on those. This sort of step hasn't been checked against measurements. Where 17 saddles from the same search were set against experiments, mostly for small molecules on silicon and metals, r²SCAN+rVV10's energy from the gas was off by 0.38 eV on average (70% of their mean size), and too low in 16. In a related check of 14 measured bonds of H, O, Cl and I atoms to metals, r²SCAN+rVV10 overbound by a mean 12% (28% in the four with a halogen), where RPBE erred by 5%. The methods' agreement is therefore also counted without them."}], "members": [{"member": "a free monolayer of MoS₂", "r²SCAN+rVV10": 0.03, "HSE06-D3(BJ)": 0.43, "rev-vdW-DF2": -0.19, "RPBE": 0.23}, {"member": "a free sheet of graphene", "r²SCAN+rVV10": -0.11, "rev-vdW-DF2": -0.29, "RPBE": 0.3}, {"member": "bare 4H-SiC(11-20)", "note": "A path with no barrier was found."}, {"member": "bare Ag(111)", "note": "A path with no barrier was found."}, {"member": "bare Al(111)", "note": "A path with no barrier was found."}, {"member": "bare Au(111)", "note": "A path with no barrier was found."}, {"member": "bare C54-TiSi₂(001)", "note": "A path with no barrier was found."}, {"member": "bare Co(0001)", "note": "A path with no barrier was found."}, {"member": "bare CoSi₂(111), ending in a Si–Co–Si trilayer", "note": "A path with no barrier was found."}, {"member": "bare GaP(110)", "note": "A path with no barrier was found."}, {"member": "bare InP(110)", "note": "A path with no barrier was found."}, {"member": "bare Ir(111)", "note": "A path with no barrier was found."}, {"member": "bare IrO₂(110)", "note": "A path with no barrier was found."}, {"member": "bare Mo(110)", "note": "A path with no barrier was found."}, {"member": "bare Nb(110)", "note": "A path with no barrier was found."}, {"member": "bare Ni(100)", "note": "A path with no barrier was found."}, {"member": "bare Ni(111)", "note": "A path with no barrier was found."}, {"member": "bare NiAl(110)", "note": "A path with no barrier was found."}, {"member": "bare NiO(100)", "note": "A path with no barrier was found."}, {"member": "bare NiSi(010), in the setting Pnma, whose b is the shortest axis", "note": "A path with no barrier was found."}, {"member": "bare Pd(111)", "note": "A path with no barrier was found."}, {"member": "bare Pt(111)", "note": "A path with no barrier was found."}, {"member": "bare Re(0001)", "note": "A path with no barrier was found."}, {"member": "bare Rh(111)", "note": "A path with no barrier was found."}, {"member": "bare Ru(0001)", "note": "A path with no barrier was found."}, {"member": "bare Ru(10-10)", "note": "A path with no barrier was found."}, {"member": "bare RuAl(110)", "note": "A path with no barrier was found."}, {"member": "bare RuO₂(110)", "note": "A path with no barrier was found."}, {"member": "bare Si(111), with adatoms and rest atoms (2×2)", "note": "A path with no barrier was found."}, {"member": "bare Ta(110)", "note": "A path with no barrier was found."}, {"member": "bare TaC(100)", "note": "A path with no barrier was found."}, {"member": "bare Ti(0001)", "note": "A path with no barrier was found."}, {"member": "bare TiC(100)", "note": "A path with no barrier was found."}, {"member": "bare TiN(100)", "note": "A path with no barrier was found."}, {"member": "bare TiN(111), ending in Ti", "note": "A path with no barrier was found."}, {"member": "bare W(110)", "note": "A path with no barrier was found."}, {"member": "bare WC(0001), ending in W", "note": "A path with no barrier was found."}, {"member": "bare ZrN(100)", "note": "A path with no barrier was found."}, {"member": "bare amorphous HfO₂", "note": "A path with no barrier was found."}, {"member": "bare anatase TiO₂(001)", "note": "A path with no barrier was found."}, {"member": "bare cubic TaN(100), distorted", "note": "A path with no barrier was found."}, {"member": "bare monoclinic HfO₂(-111)", "note": "No path was found."}, {"member": "bare monoclinic HfO₂(001)", "note": "A path with no barrier was found."}, {"member": "bare monoclinic WO₃(001)", "note": "Only a part of the step has a saddle."}, {"member": "bare monoclinic ZrO₂(001)", "note": "A path with no barrier was found."}, {"member": "bare rutile TiO₂(110)", "note": "A path with no barrier was found."}, {"member": "bare tetragonal SrTiO₃(001), SrO-ended", "note": "A path with no barrier was found."}, {"member": "bare tetragonal SrTiO₃(001), TiO₂-ended", "note": "Its own record lists a doubt.", "r²SCAN+rVV10": -2.25, "HSE06-D3(BJ)": -2.1, "rev-vdW-DF2": -2.01, "RPBE": -1.21}, {"member": "bare zinc-blende ZnS(110)", "note": "Its own record lists a doubt. Its path leads to ClF₂ (on 1 S and 1 Zn) + F (on 1 Zn), in a form 1.66 eV above the lowest product found in r²SCAN+rVV10. The barrier to that one wasn't calculated.", "r²SCAN+rVV10": -1.15, "HSE06-D3(BJ)": -0.71, "rev-vdW-DF2": -1.11, "RPBE": -0.21}, {"member": "bare α-MoO₃(010)", "note": "Its own record lists a doubt. Its path leads to ClF₂ (on 1 O) + F (on 1 Mo), in a form 0.61 eV above the lowest product found in r²SCAN+rVV10. The barrier to that one wasn't calculated.", "r²SCAN+rVV10": 0.05, "HSE06-D3(BJ)": 0.51, "rev-vdW-DF2": 0.14, "RPBE": 0.99, "ωB97M-V": 0.5}, {"member": "bare β-Mo₂N(001)", "note": "A path with no barrier was found."}, {"member": "bare θ-TaN(0001), ending in Ta", "note": "A path with no barrier was found."}], "agreement": {"margin": 0.03, "all methods but RPBE": {"on_each_member's_sign": {"agree": 4, "disagree": 1}, "on_each_pair's_order": {"agree": 9, "disagree": 0, "too_close_to_tell": 1}}, "all methods": {"on_each_member's_sign": {"agree": 3, "disagree": 2}, "on_each_pair's_order": {"agree": 8, "disagree": 1, "too_close_to_tell": 1}}, "rev-vdW-DF2 against r²SCAN+rVV10": {"on_each_member's_sign": {"agree": 4, "disagree": 0, "too_close_to_tell": 1}, "on_each_pair's_order": {"agree": 9, "disagree": 0, "too_close_to_tell": 1}, "mean_difference": -0.006, "mean_absolute_difference_as_percent_of_the_mean_size": 21.4, "mean_absolute_difference_in_changes_between_members_as_percent_of_their_mean_size": 20.6}, "HSE06-D3(BJ) against r²SCAN+rVV10": {"on_each_member's_sign": {"agree": 3, "disagree": 0, "too_close_to_tell": 1}, "on_each_pair's_order": {"agree": 5, "disagree": 0, "too_close_to_tell": 1}, "mean_difference": 0.362, "mean_absolute_difference_as_percent_of_the_mean_size": 41.7, "mean_absolute_difference_in_changes_between_members_as_percent_of_their_mean_size": 12.0}, "RPBE against r²SCAN+rVV10": {"on_each_member's_sign": {"agree": 3, "disagree": 1, "too_close_to_tell": 1}, "on_each_pair's_order": {"agree": 8, "disagree": 1, "too_close_to_tell": 1}, "mean_difference": 0.706, "mean_absolute_difference_as_percent_of_the_mean_size": 98.3, "mean_absolute_difference_in_changes_between_members_as_percent_of_their_mean_size": 38.2}}}, {"quantity": "the adsorption energy, in eV"}, {"quantity": "the reaction energy, in eV", "methods_and_checks": [{"for": ["a free monolayer of MoS₂", "bare 4H-SiC(11-20)", "bare GaP(110)", "bare InP(110)", "bare NiO(100)", "bare Si(111), with adatoms and rest atoms (2×2)", "bare amorphous HfO₂", "bare anatase TiO₂(001)", "bare monoclinic HfO₂(-111)", "bare monoclinic HfO₂(001)", "bare monoclinic WO₃(001)", "bare monoclinic ZrO₂(001)", "bare rutile TiO₂(110)", "bare tetragonal SrTiO₃(001), SrO-ended", "bare tetragonal SrTiO₃(001), TiO₂-ended", "bare zinc-blende ZnS(110)", "bare α-MoO₃(010)"], "about": "Plane-wave PAW DFT on slabs in the DFT code, with no zero-point terms. A learned potential proposed the structures, r²SCAN+rVV10 converged them, and any other method is a single point on those. This sort of step hasn't been checked against measurements. Where 17 saddles from the same search were set against experiments, mostly for small molecules on silicon and metals, r²SCAN+rVV10's energy from the gas was off by 0.38 eV on average (70% of their mean size), and too low in 16. RPBE has no dispersion term, so can put a state that dispersion binds, as it does a large adsorbed molecule, far too high. The methods' agreement is therefore also counted without it. A member's note names its product. In a plain one just one of the gas's bonds has parted, no halogen has taken the site of one of the surface's anions, and no two of those have bonded. A product that has reacted further can lie far lower, and so doesn't compare with plain ones."}, {"for": ["a free sheet of graphene", "bare Ag(111)", "bare Al(111)", "bare Au(111)", "bare C54-TiSi₂(001)", "bare CoSi₂(111), ending in a Si–Co–Si trilayer", "bare Ir(111)", "bare IrO₂(110)", "bare Mo(110)", "bare Nb(110)", "bare NiAl(110)", "bare NiSi(010), in the setting Pnma, whose b is the shortest axis", "bare Pt(111)", "bare Re(0001)", "bare Rh(111)", "bare Ru(0001)", "bare Ru(10-10)", "bare RuAl(110)", "bare Ta(110)", "bare TaC(100)", "bare TiC(100)", "bare TiN(100)", "bare TiN(111), ending in Ti", "bare W(110)", "bare WC(0001), ending in W", "bare ZrN(100)", "bare cubic TaN(100), distorted", "bare β-Mo₂N(001)", "bare θ-TaN(0001), ending in Ta"], "about": "Plane-wave PAW DFT on slabs in the DFT code, with no zero-point terms. A learned potential proposed the structures, r²SCAN+rVV10 converged them, and any other method is a single point on those. This sort of step hasn't been checked against measurements. Where 17 saddles from the same search were set against experiments, mostly for small molecules on silicon and metals, r²SCAN+rVV10's energy from the gas was off by 0.38 eV on average (70% of their mean size), and too low in 16. In a related check of 14 measured bonds of H, O, Cl and I atoms to metals, r²SCAN+rVV10 overbound by a mean 12% (28% in the four with a halogen), where RPBE erred by 5%. RPBE has no dispersion term, so can put a state that dispersion binds, as it does a large adsorbed molecule, far too high. The methods' agreement is therefore also counted without it. A member's note names its product. In a plain one just one of the gas's bonds has parted, no halogen has taken the site of one of the surface's anions, and no two of those have bonded. A product that has reacted further can lie far lower, and so doesn't compare with plain ones."}, {"for": ["bare Co(0001)", "bare Ni(100)", "bare Ni(111)", "bare Pd(111)", "bare RuO₂(110)", "bare Ti(0001)"], "about": "Plane-wave PAW DFT on slabs in the DFT code, with no zero-point terms. A learned potential proposed the structures, r²SCAN+rVV10 converged them, and any other method is a single point on those. This sort of step hasn't been checked against measurements. Where 17 saddles from the same search were set against experiments, mostly for small molecules on silicon and metals, r²SCAN+rVV10's energy from the gas was off by 0.38 eV on average (70% of their mean size), and too low in 16. In a related check of 14 measured bonds of H, O, Cl and I atoms to metals, r²SCAN+rVV10 overbound by a mean 12% (28% in the four with a halogen), where RPBE erred by 5%. The methods' agreement is therefore also counted without them. A member's note names its product. In a plain one just one of the gas's bonds has parted, no halogen has taken the site of one of the surface's anions, and no two of those have bonded. A product that has reacted further can lie far lower, and so doesn't compare with plain ones."}], "members": [{"member": "a free monolayer of MoS₂", "note": "Its path ends as ClF₂ (near the surface, with no covalent bond to it) + F (on 1 S), where the ClF₂ is held as an anion, with a Bader charge of -0.8. It's to the lowest product found. The path's own is -0.41 eV in r²SCAN+rVV10. The lowest product found with no other bond of the gas parted is another form of ClF₂ (near the surface, with no covalent bond to it) + F (on 1 S), where the ClF₂ is held as an anion, with a Bader charge of -0.8.", "r²SCAN+rVV10": -0.58, "HSE06-D3(BJ)": -0.51, "rev-vdW-DF2": -0.63, "RPBE": 0.06}, {"member": "a free sheet of graphene", "note": "Its path ends as ClF₂ (near the surface, with no covalent bond to it) + F (on 1 C), where the ClF₂ is held as an anion, with a Bader charge of -0.7. It's to the lowest product found. The path's own is -0.61 eV in r²SCAN+rVV10. The lowest product found with no other bond of the gas parted is another form of ClF₂ (near the surface, with no covalent bond to it) + F (on 1 C), where the ClF₂ is held as an anion, with a Bader charge of -0.7.", "r²SCAN+rVV10": -0.76, "rev-vdW-DF2": -0.86, "RPBE": -0.22}, {"member": "bare 4H-SiC(11-20)", "note": "Its own record lists a doubt. The value isn't for a plain product, since two of the gas's bonds have parted. Its path ends as ClF (near the surface, with no covalent bond to it) + 2 F (each on 1 Si). It's to the lowest product found, which is at another bond or site than the path. The path's own is -7.59 eV in r²SCAN+rVV10. The lowest product found with the same fragments as the path's end is ClF (on 1 C and 1 Si) + 2 F (each on 1 Si), which leaves two unpaired electrons on the surface. DFT also met a lower product, in which more of the gas's bonds have parted, for a reaction energy of -13.57 eV in r²SCAN+rVV10. The lowest product found with just one bond parted gives -4.45 eV in r²SCAN+rVV10, but has a bent ClF₂, and a straight one parted further as DFT relaxed it.", "r²SCAN+rVV10": -9.12, "HSE06-D3(BJ)": -8.83, "rev-vdW-DF2": -8.31, "RPBE": -7.53}, {"member": "bare Ag(111)", "note": "Its path ends as ClF₂ (on 3 Ag) + F (on 3 Ag). It's to the lowest product found, which is at another bond or site than the path. The path's own is -4.86 eV in r²SCAN+rVV10. The lowest product found with no other bond of the gas parted is ClF₂ (on 4 Ag) + F (on 3 Ag).", "r²SCAN+rVV10": -4.92, "rev-vdW-DF2": -4.14, "RPBE": -3.27}, {"member": "bare Al(111)", "note": "Its own record lists a doubt. The value isn't for a plain product, since three of the gas's bonds have parted. A separate search gave no usable product with just one of the gas's bonds parted. Its path ends as Cl (on 1 Al) + 2 F (each on 1 Al) + F (on 2 Al). It's to the lowest product found, which is at another bond or site than the path. The path's own is -12.34 eV in r²SCAN+rVV10. The lowest product found with the same fragments as the path's end is Cl (on 1 Al) + 3 F (each on 2 Al).", "r²SCAN+rVV10": -12.94, "rev-vdW-DF2": -12.26, "RPBE": -11.24}, {"member": "bare Au(111)", "note": "Its own record lists a doubt. Its path ends as ClF₂ (on 2 Au) + F (on 2 Au). It's to the lowest product found, which is at another bond or site than the path. The path's own is -3.10 eV in r²SCAN+rVV10. The lowest product found with no other bond of the gas parted is ClF₂ (on 1 Au) + F (on 3 Au).", "r²SCAN+rVV10": -3.22, "rev-vdW-DF2": -2.6, "RPBE": -1.57}, {"member": "bare C54-TiSi₂(001)", "note": "Its own record lists a doubt. The value isn't for a plain product, since two of the gas's bonds have parted. A separate search gave no usable product with just one of the gas's bonds parted. Its path ends as ClF (near the surface, with no covalent bond to it) + F (on 1 Si and 1 Ti) + F (on 1 Ti). It's to the lowest product found, which is at another bond or site than the path. The path's own is -7.84 eV in r²SCAN+rVV10. The lowest product found with the same fragments as the path's end is ClF (near the surface, with no covalent bond to it) + 2 F (each on 1 Ti).", "r²SCAN+rVV10": -8.3, "rev-vdW-DF2": -7.86, "RPBE": -7.26}, {"member": "bare Co(0001)", "note": "Its own record lists a doubt. The value isn't for a plain product, since three of the gas's bonds have parted. A separate search gave no usable product with just one of the gas's bonds parted. Its path ends as Cl (on 3 Co) + 3 F (each on 3 Co). It's to the lowest product found, which is at another bond or site than the path. The path's own is -10.84 eV in r²SCAN+rVV10. The lowest product found with the same fragments as the path's end is another form of Cl (on 3 Co) + 3 F (each on 3 Co).", "r²SCAN+rVV10": -11.44, "rev-vdW-DF2": -9.49, "RPBE": -8.22}, {"member": "bare CoSi₂(111), ending in a Si–Co–Si trilayer", "note": "Other bonds changed too, so its value isn't this step's."}, {"member": "bare GaP(110)", "note": "Its own record lists a doubt. Its path ends as Cl (on 1 P) + F (on 1 Ga and 1 P) + 2 F (each on 1 Ga), with the surface's Ga50–P56 parted. That has reacted further, for -8.12 eV in r²SCAN+rVV10, and the value is to the lowest product found that hasn't. The lowest product found with no other bond of the gas parted is ClF₂ (on 2 Ga) + F (on 1 P). At another site the product's fragments didn't hold, but parted further as DFT relaxed them, for a reaction energy of -8.38 eV in r²SCAN+rVV10.", "r²SCAN+rVV10": -5.57, "HSE06-D3(BJ)": -5.5, "rev-vdW-DF2": -5.19, "RPBE": -4.35, "ωB97M-V": -5.8}, {"member": "bare InP(110)", "note": "Its path ends as ClF₂ (on 2 In) + F (on 1 P). It's to the lowest product found, which is at another bond or site than the path. The path's own is -4.86 eV in r²SCAN+rVV10. The lowest product found with no other bond of the gas parted is another form of ClF₂ (on 2 In) + F (on 1 P).", "r²SCAN+rVV10": -5.53, "HSE06-D3(BJ)": -5.47, "rev-vdW-DF2": -5.17, "RPBE": -4.46, "ωB97M-V": -5.8}, {"member": "bare Ir(111)", "note": "Its own record lists a doubt. The value isn't for a plain product, since three of the gas's bonds have parted. A separate search gave no usable product with just one of the gas's bonds parted. Its path ends as Cl (on 3 Ir) + 3 F (each on 1 Ir). It's to the lowest product found, which is at another bond or site than the path. The path's own is -7.31 eV in r²SCAN+rVV10. The lowest product found with the same fragments as the path's end is another form of Cl (on 3 Ir) + 3 F (each on 1 Ir).", "r²SCAN+rVV10": -7.5, "rev-vdW-DF2": -6.62, "RPBE": -5.52}, {"member": "bare IrO₂(110)", "note": "Its own record lists a doubt. Its path ends as ClF (near the surface, with no covalent bond to it) + 2 F (each on 1 Ir). It's to the lowest product found, which is at another bond or site than the path. The path's own is -5.23 eV in r²SCAN+rVV10. The lowest product found with no other bond of the gas parted is ClF₂ (on 2 Ir) + F (on 1 Ir).", "r²SCAN+rVV10": -5.84, "rev-vdW-DF2": -5.23, "RPBE": -4.11}, {"member": "bare Mo(110)", "note": "Its own record lists a doubt. The value isn't for a plain product, since three of the gas's bonds have parted. A separate search gave no usable product with just one of the gas's bonds parted. Its path ends as Cl (on 3 Mo) + 3 F (each on 3 Mo). It's to the lowest product found, which is at another bond or site than the path. The path's own is -13.61 eV in r²SCAN+rVV10. The lowest product found with the same fragments as the path's end is another form of Cl (on 3 Mo) + 3 F (each on 3 Mo).", "r²SCAN+rVV10": -13.89, "rev-vdW-DF2": -12.71, "RPBE": -11.36}, {"member": "bare Nb(110)", "note": "Its own record lists a doubt. The value isn't for a plain product, since three of the gas's bonds have parted. A separate search gave no usable product with just one of the gas's bonds parted. Its path ends as Cl (on 3 Nb) + 3 F (each on 3 Nb). It's to the lowest product found, which is at another bond or site than the path. The path's own is -16.20 eV in r²SCAN+rVV10. The lowest product found with the same fragments as the path's end is another form of Cl (on 3 Nb) + 3 F (each on 3 Nb).", "r²SCAN+rVV10": -16.73, "rev-vdW-DF2": -15.17, "RPBE": -13.83}, {"member": "bare Ni(100)", "note": "Its own record lists a doubt. The value isn't for a plain product, since three of the gas's bonds have parted. A separate search gave no usable product with just one of the gas's bonds parted. Its path ends as Cl (on 4 Ni) + 3 F (each on 2 Ni).", "r²SCAN+rVV10": -11.6, "rev-vdW-DF2": -9.52, "RPBE": -8.41}, {"member": "bare Ni(111)", "note": "Its own record lists a doubt. The value isn't for a plain product, since three of the gas's bonds have parted. A separate search gave no usable product with just one of the gas's bonds parted. Its path ends as Cl (on 3 Ni) + 3 F (each on 3 Ni).", "r²SCAN+rVV10": -10.41, "rev-vdW-DF2": -8.22, "RPBE": -7.05}, {"member": "bare NiAl(110)", "note": "Its own record lists a doubt. The value isn't for a plain product, since two of the gas's bonds have parted. A separate search gave no usable product with just one of the gas's bonds parted. Its path ends as ClF (on 1 Al) + F (on 1 Al) + F (on 2 Al). DFT also met a lower product, in which more of the gas's bonds have parted, for a reaction energy of -11.53 eV in r²SCAN+rVV10.", "r²SCAN+rVV10": -6.35, "rev-vdW-DF2": -6.06, "RPBE": -5.28}, {"member": "bare NiO(100)", "note": "Its own record lists a doubt. Its path ends as ClF₂ (on 2 Ni) + F (on 1 Ni). It's to the lowest product found, which is at another bond or site than the path. The path's own is -3.61 eV in r²SCAN+rVV10. The lowest product found with no other bond of the gas parted is ClF₂ (on 2 Ni) + F (on 2 Ni).", "r²SCAN+rVV10": -3.73, "HSE06-D3(BJ)": -2.15, "rev-vdW-DF2": -4.24, "RPBE": -3.18}, {"member": "bare NiSi(010), in the setting Pnma, whose b is the shortest axis", "note": "Its own record lists a doubt. Its path ends as Cl (on 1 Si) + 2 F (each on 1 Si) + F (on 2 Ni). That has reacted further, for -12.10 eV in r²SCAN+rVV10, and the value is to the lowest product found that hasn't. The lowest product found with no other bond of the gas parted is ClF₂ (on 1 Ni and 1 Si) + F (on 1 Si). At another site the product's fragments didn't hold, but parted further as DFT relaxed them, for a reaction energy of -13.47 eV in r²SCAN+rVV10.", "r²SCAN+rVV10": -6.92, "rev-vdW-DF2": -6.38, "RPBE": -5.6}, {"member": "bare Pd(111)", "note": "Its own record lists a doubt. Its path ends as ClF₂ (on 3 Pd) + F (on 3 Pd). It's to the lowest product found, which is at another bond or site than the path. The path's own is -4.23 eV in r²SCAN+rVV10. The lowest product found with no other bond of the gas parted is ClF₂ (on 4 Pd) + F (on 3 Pd). Off the path, one of the potential's adsorbed complexes fell in DFT to Cl (on 3 Pd) + F (on 2 Pd) + 2 F (each on 3 Pd), for a lower reaction energy, of -7.00 eV in r²SCAN+rVV10, which includes any change in the surface's own bonds.", "r²SCAN+rVV10": -4.29, "rev-vdW-DF2": -3.44, "RPBE": -2.31}, {"member": "bare Pt(111)", "note": "Its own record lists a doubt. The value isn't for a plain product, since two of the gas's bonds have parted. Its path ends as ClF (on 1 Pt) + 2 F (each on 1 Pt). DFT also met a lower product, in which more of the gas's bonds have parted, for a reaction energy of -5.59 eV in r²SCAN+rVV10. The lowest product found with just one bond parted gives -1.63 eV in r²SCAN+rVV10, but has a bent ClF₂, and a straight one parted further as DFT relaxed it.", "r²SCAN+rVV10": -3.47, "rev-vdW-DF2": -2.91, "RPBE": -1.96}, {"member": "bare Re(0001)", "note": "Its own record lists a doubt. The value isn't for a plain product, since three of the gas's bonds have parted. A separate search gave no usable product with just one of the gas's bonds parted. Its path ends as ClF (on 3 Re) + F (on 1 Re) + F (on 3 Re), where Cl65–F67 is stretched by over a fifth. It's to the lowest product found, which has other fragments than the path's end. The path's own is -7.27 eV in r²SCAN+rVV10. The lowest product found in which three of the gas's bonds have parted is Cl (on 3 Re) + 3 F (each on 3 Re).", "r²SCAN+rVV10": -11.31, "rev-vdW-DF2": -9.98, "RPBE": -8.59}, {"member": "bare Rh(111)", "note": "Its own record lists a doubt. The value isn't for a plain product, since three of the gas's bonds have parted. A separate search gave no usable product with just one of the gas's bonds parted. Its path ends as Cl (on 3 Rh) + 2 F (each on 1 Rh) + F (on 3 Rh). It's to the lowest product found, which is at another bond or site than the path. The path's own is -8.23 eV in r²SCAN+rVV10. The lowest product found with the same fragments as the path's end is Cl (on 3 Rh) + 3 F (each on 3 Rh).", "r²SCAN+rVV10": -8.71, "rev-vdW-DF2": -7.49, "RPBE": -6.21}, {"member": "bare Ru(0001)", "note": "Its own record lists a doubt. The value isn't for a plain product, since three of the gas's bonds have parted. A separate search gave no usable product with just one of the gas's bonds parted. Its path ends as Cl (on 3 Ru) + F (on 2 Ru) + 2 F (each on 3 Ru). It's to the lowest product found, which is at another bond or site than the path. The path's own is -10.22 eV in r²SCAN+rVV10. The lowest product found with the same fragments as the path's end is Cl (on 3 Ru) + 3 F (each on 3 Ru).", "r²SCAN+rVV10": -10.54, "rev-vdW-DF2": -9.45, "RPBE": -8.2}, {"member": "bare Ru(10-10)", "note": "Its own record lists a doubt. The value isn't for a plain product, since three of the gas's bonds have parted. A separate search gave no usable product with just one of the gas's bonds parted. Its path ends as Cl (on 2 Ru) + F (on 1 Ru) + 2 F (each on 2 Ru). It's to the lowest product found, which is at another bond or site than the path. The path's own is -10.49 eV in r²SCAN+rVV10. The lowest product found with the same fragments as the path's end is Cl (on 2 Ru) + 3 F (each on 2 Ru).", "r²SCAN+rVV10": -11.13, "rev-vdW-DF2": -10.3, "RPBE": -9.33}, {"member": "bare RuAl(110)", "note": "Its own record lists a doubt. The value isn't for a plain product, since three of the gas's bonds have parted. A separate search gave no usable product with just one of the gas's bonds parted. Its path ends as Cl (on 1 Al and 2 Ru) + F (on 1 Al and 2 Ru) + F (on 1 Ru) + F (on 2 Al). It's to the lowest product found, which is at another bond or site than the path. The path's own is -10.35 eV in r²SCAN+rVV10. The lowest product found with the same fragments as the path's end is Cl (on 1 Al and 2 Ru) + F (on 1 Al and 1 Ru) + F (on 2 Al and 1 Ru) + F (on 2 Al).", "r²SCAN+rVV10": -11.67, "rev-vdW-DF2": -10.57, "RPBE": -9.17}, {"member": "bare RuO₂(110)", "note": "Its own record lists a doubt. The value isn't for a plain product, since two of the gas's bonds have parted. A separate search gave no usable product with just one of the gas's bonds parted. Its path ends as ClF (near the surface, with no covalent bond to it) + 2 F (each on 1 Ru). It's to the lowest product found, which is at another bond or site than the path. The path's own is -4.69 eV in r²SCAN+rVV10. The lowest product found with the same fragments as the path's end is ClF (on 1 Ru) + 2 F (each on 1 Ru). DFT also met a lower product, in which more of the gas's bonds have parted, for a reaction energy of -8.32 eV in r²SCAN+rVV10.", "r²SCAN+rVV10": -5.5, "rev-vdW-DF2": -5.09, "RPBE": -3.93}, {"member": "bare Si(111), with adatoms and rest atoms (2×2)", "note": "Its own record lists a doubt. Its path ends as ClF₂ (on 1 Si) + F (on 1 Si). Off the path, one of the potential's adsorbed complexes fell in DFT to Cl (on 1 Si) + 3 F (each on 1 Si), for a lower reaction energy, of -12.23 eV in r²SCAN+rVV10, which includes any change in the surface's own bonds.", "r²SCAN+rVV10": -6.79, "HSE06-D3(BJ)": -6.78, "rev-vdW-DF2": -6.41, "RPBE": -5.77}, {"member": "bare Ta(110)", "note": "Its own record lists a doubt. The value isn't for a plain product, since three of the gas's bonds have parted. A separate search gave no usable product with just one of the gas's bonds parted. Its path ends as Cl (on 3 Ta) + 3 F (each on 3 Ta). It's to the lowest product found, which is at another bond or site than the path. The path's own is -16.26 eV in r²SCAN+rVV10. The lowest product found with the same fragments as the path's end is another form of Cl (on 3 Ta) + 3 F (each on 3 Ta).", "r²SCAN+rVV10": -16.63, "rev-vdW-DF2": -14.95, "RPBE": -13.66}, {"member": "bare TaC(100)", "note": "Its own record lists a doubt. The value isn't for a plain product, since three of the gas's bonds have parted. A separate search gave no usable product with just one of the gas's bonds parted. Its path ends as Cl (on 1 Ta) + 3 F (each on 1 Ta).", "r²SCAN+rVV10": -13.75, "rev-vdW-DF2": -12.6, "RPBE": -11.93}, {"member": "bare Ti(0001)", "note": "Its own record lists a doubt. The value isn't for a plain product, since three of the gas's bonds have parted. A separate search gave no usable product with just one of the gas's bonds parted. Its path ends as Cl (on 3 Ti) + 3 F (each on 3 Ti). It's to the lowest product found, which is at another bond or site than the path. The path's own is -18.39 eV in r²SCAN+rVV10. The lowest product found with the same fragments as the path's end is another form of Cl (on 3 Ti) + 3 F (each on 3 Ti).", "r²SCAN+rVV10": -18.81, "rev-vdW-DF2": -18.15, "RPBE": -16.52}, {"member": "bare TiC(100)", "note": "Its own record lists a doubt. The value isn't for a plain product, since two of the gas's bonds have parted. A separate search gave no usable product with just one of the gas's bonds parted. Its path ends as ClF (on 1 Ti) + 2 F (each on 1 Ti). It's to the lowest product found, which is at another bond or site than the path. The path's own is -5.34 eV in r²SCAN+rVV10. The lowest product found with the same fragments as the path's end is ClF (on 1 C and 2 Ti) + 2 F (each on 1 Ti).", "r²SCAN+rVV10": -6.15, "rev-vdW-DF2": -5.76, "RPBE": -4.87}, {"member": "bare TiN(100)", "note": "Its own record lists a doubt. The value isn't for a plain product, since three of the gas's bonds have parted. A separate search gave no usable product with just one of the gas's bonds parted. Its path ends as Cl (on 1 Ti) + 3 F (each on 1 Ti). It's to the lowest product found, which is at another bond or site than the path. The path's own is -13.80 eV in r²SCAN+rVV10. The lowest product found with the same fragments as the path's end is another form of Cl (on 1 Ti) + 3 F (each on 1 Ti).", "r²SCAN+rVV10": -14.14, "rev-vdW-DF2": -12.8, "RPBE": -12.27}, {"member": "bare TiN(111), ending in Ti", "note": "Its own record lists a doubt. The value isn't for a plain product, since three of the gas's bonds have parted. A separate search gave no usable product with just one of the gas's bonds parted. Its path ends as Cl (on 3 Ti) + 3 F (each on 3 Ti). It's to the lowest product found, which is at another bond or site than the path. The path's own is -18.30 eV in r²SCAN+rVV10. The lowest product found with the same fragments as the path's end is another form of Cl (on 3 Ti) + 3 F (each on 3 Ti).", "r²SCAN+rVV10": -18.57, "rev-vdW-DF2": -17.71, "RPBE": -16.12}, {"member": "bare W(110)", "note": "Its own record lists a doubt. The value isn't for a plain product, since three of the gas's bonds have parted. A separate search gave no usable product with just one of the gas's bonds parted. Its path ends as Cl (on 3 W) + F (on 1 W) + 2 F (each on 2 W). It's to the lowest product found, which is at another bond or site than the path. The path's own is -13.03 eV in r²SCAN+rVV10. The lowest product found with the same fragments as the path's end is Cl (on 3 W) + 2 F (each on 2 W) + F (on 3 W).", "r²SCAN+rVV10": -13.32, "rev-vdW-DF2": -12.21, "RPBE": -10.85}, {"member": "bare WC(0001), ending in W", "note": "Its own record lists a doubt. The value isn't for a plain product, since three of the gas's bonds have parted. A separate search gave no usable product with just one of the gas's bonds parted. Its path ends as Cl (on 3 W) + 3 F (each on 3 W).", "r²SCAN+rVV10": -13.71, "rev-vdW-DF2": -12.46, "RPBE": -10.77}, {"member": "bare ZrN(100)", "note": "Its own record lists a doubt. The value isn't for a plain product, since three of the gas's bonds have parted. A separate search gave no usable product with just one of the gas's bonds parted. Its path ends as Cl (on 1 Zr) + 3 F (each on 1 Zr). It's to the lowest product found, which is at another bond or site than the path. The path's own is -16.43 eV in r²SCAN+rVV10. The lowest product found with the same fragments as the path's end is another form of Cl (on 1 Zr) + 3 F (each on 1 Zr).", "r²SCAN+rVV10": -16.71, "rev-vdW-DF2": -15.25, "RPBE": -14.81}, {"member": "bare amorphous HfO₂", "note": "Its own record lists a doubt. Its path ends as ClF (near the surface, with no covalent bond to it) + F (on 1 Hf) + F (on 1 O). It's to the lowest product found, which is at another bond or site than the path. The path's own is -2.34 eV in r²SCAN+rVV10. The lowest product found with no other bond of the gas parted is ClF₂ (on 1 Hf and 1 O) + F (on 1 Hf).", "r²SCAN+rVV10": -4.06, "HSE06-D3(BJ)": -3.96, "rev-vdW-DF2": -3.59, "RPBE": -2.71, "ωB97M-V": -4.11}, {"member": "bare anatase TiO₂(001)", "note": "Its own record lists a doubt. Its path ends as ClF (near the surface, with no covalent bond to it) + 2 F (each on 1 Ti), with the surface's O89–O101 formed, and Ti91–O101 parted. It's to the lowest product found, which is at another bond or site than the path. The lowest product also has Ti98–O108 parted, which its energy includes. The lowest product found with no other bond of the gas parted, no halogen in an anion's site and no new bond between anions is ClF₂ (on 1 O and 2 Ti) + F (on 1 Ti).", "r²SCAN+rVV10": -4.19, "HSE06-D3(BJ)": -4.22, "rev-vdW-DF2": -3.67, "RPBE": -2.9, "ωB97M-V": -4.18}, {"member": "bare cubic TaN(100), distorted", "note": "Its own record lists a doubt. The value isn't for a plain product, since three of the gas's bonds have parted. A separate search gave no usable product with just one of the gas's bonds parted. Its path ends as Cl (on 1 Ta) + 3 F (each on 1 Ta). It's to the lowest product found, which is at another bond or site than the path. The path's own is -15.65 eV in r²SCAN+rVV10. The lowest product found with the same fragments as the path's end is another form of Cl (on 1 Ta) + 3 F (each on 1 Ta).", "r²SCAN+rVV10": -15.99, "rev-vdW-DF2": -14.6, "RPBE": -13.81}, {"member": "bare monoclinic HfO₂(-111)", "note": "Its own record lists a doubt. It ends as ClF (on 1 O) + 2 F (each on 1 Hf). That has reacted further, for -3.93 eV in r²SCAN+rVV10, and the value is to the lowest product found that hasn't. The lowest product found with no other bond of the gas parted is ClF₂ (on 1 Hf and 1 O) + F (on 3 Hf).", "r²SCAN+rVV10": -3.89, "HSE06-D3(BJ)": -3.67, "rev-vdW-DF2": -3.38, "RPBE": -2.34, "ωB97M-V": -3.97}, {"member": "bare monoclinic HfO₂(001)", "note": "Its own record lists a doubt. Its path ends as ClF (near the surface, with no covalent bond to it) + F (on 1 Hf and 1 O) + F (on 2 Hf). It's to the lowest product found, which is at another bond or site than the path. The path's own is -2.48 eV in r²SCAN+rVV10. The lowest product also has Hf87–O92 formed, and Hf85–O92 parted, which its energy includes. The lowest product found with no other bond of the gas parted is ClF₂ (on 2 Hf and 1 O) + F (on 2 Hf).", "r²SCAN+rVV10": -4.85, "HSE06-D3(BJ)": -4.65, "rev-vdW-DF2": -4.13, "RPBE": -2.89, "ωB97M-V": -4.8}, {"member": "bare monoclinic WO₃(001)", "note": "Its own record lists a doubt. Its path ends as ClF (on 1 O) + 2 F (each on 1 W). That has reacted further, for -1.93 eV in r²SCAN+rVV10, and the value is to the lowest product found that hasn't. The lowest product found with no other bond of the gas parted is ClF₂ (on 1 O and 1 W) + F (on 1 W).", "r²SCAN+rVV10": -1.19, "HSE06-D3(BJ)": -0.29, "rev-vdW-DF2": -0.77, "RPBE": 0.63}, {"member": "bare monoclinic ZrO₂(001)", "note": "Its own record lists a doubt. Its path ends as ClF (near the surface, with no covalent bond to it) + 2 F (each on 2 Zr), with the surface's O67–Zr86 and O70–O94 formed. It's to the lowest product found, which is at another bond or site than the path. The lowest product also has Zr87–O92 formed, and Zr85–O92 parted, which its energy includes. The lowest product found with no other bond of the gas parted, no halogen in an anion's site and no new bond between anions is ClF₂ (on 1 O and 2 Zr) + F (on 2 Zr).", "r²SCAN+rVV10": -4.8, "HSE06-D3(BJ)": -4.73, "rev-vdW-DF2": -4.19, "RPBE": -2.93, "ωB97M-V": -4.9}, {"member": "bare rutile TiO₂(110)", "note": "Its own record lists a doubt. Its path ends as ClF₂ (on 1 O) + F (on 1 Ti). It's to the lowest product found, which is at another bond or site than the path. The path's own is -1.84 eV in r²SCAN+rVV10. The lowest product also has O86–Ti98 parted, which its energy includes. The lowest product found with no other bond of the gas parted is ClF₂ (on 1 O and 1 Ti) + F (on 1 Ti).", "r²SCAN+rVV10": -2.0, "HSE06-D3(BJ)": -1.82, "rev-vdW-DF2": -1.77, "RPBE": -1.07, "ωB97M-V": -2.02}, {"member": "bare tetragonal SrTiO₃(001), SrO-ended", "note": "Its own record lists a doubt. Its path ends as ClF₂ (on 3 Sr) + F (on 2 Sr). It's to the lowest product found, which is at another bond or site than the path. The path's own is -4.04 eV in r²SCAN+rVV10. The lowest product also has Ti57–O89 parted, which its energy includes. The lowest product found with no other bond of the gas parted is ClF₂ (on 1 O and 3 Sr) + F (on 2 Sr).", "r²SCAN+rVV10": -4.22, "HSE06-D3(BJ)": -4.15, "rev-vdW-DF2": -3.98, "RPBE": -3.58}, {"member": "bare tetragonal SrTiO₃(001), TiO₂-ended", "note": "Its own record lists a doubt. Its path ends as Cl (on 2 O) + 3 F (each on 1 Ti). That has reacted further, for -5.54 eV in r²SCAN+rVV10, and the value is to the lowest product found that hasn't. The lowest product found with no other bond of the gas parted is ClF₂ (on 1 O and 2 Ti) + F (on 1 Ti).", "r²SCAN+rVV10": -3.9, "HSE06-D3(BJ)": -3.86, "rev-vdW-DF2": -3.49, "RPBE": -2.66}, {"member": "bare zinc-blende ZnS(110)", "note": "Its own record lists a doubt. Its path ends as ClF₂ (on 1 S and 1 Zn) + F (on 1 Zn). It's to the lowest product found, which is at another bond or site than the path. The path's own is -1.50 eV in r²SCAN+rVV10. The lowest product found with no other bond of the gas parted is ClF₂ (on 2 Zn) + F (on 1 S).", "r²SCAN+rVV10": -3.16, "HSE06-D3(BJ)": -3.08, "rev-vdW-DF2": -2.93, "RPBE": -2.15}, {"member": "bare α-MoO₃(010)", "note": "Its own record lists a doubt. Its path ends as ClF₂ (on 1 O) + F (on 1 Mo). It's to the lowest product found. The path's own is +0.00 eV in r²SCAN+rVV10. The lowest product also has Mo61–O67 formed, which its energy includes. The lowest product found with no other bond of the gas parted is another form of ClF₂ (on 1 O) + F (on 1 Mo).", "r²SCAN+rVV10": -0.6, "HSE06-D3(BJ)": -0.17, "rev-vdW-DF2": -0.43, "RPBE": 0.49, "ωB97M-V": -0.22}, {"member": "bare β-Mo₂N(001)", "note": "Its own record lists a doubt. The value isn't for a plain product, since three of the gas's bonds have parted. A separate search gave no usable product with just one of the gas's bonds parted. Its path ends as Cl (on 2 Mo) + 3 F (each on 1 Mo). It's to the lowest product found, which is at another bond or site than the path. The path's own is -13.24 eV in r²SCAN+rVV10. The lowest product found with the same fragments as the path's end is another form of Cl (on 2 Mo) + 3 F (each on 1 Mo).", "r²SCAN+rVV10": -13.62, "rev-vdW-DF2": -12.51, "RPBE": -11.57}, {"member": "bare θ-TaN(0001), ending in Ta", "note": "Its own record lists a doubt. The value isn't for a plain product, since three of the gas's bonds have parted. A separate search gave no usable product with just one of the gas's bonds parted. Its path ends as Cl (on 3 Ta) + 3 F (each on 3 Ta).", "r²SCAN+rVV10": -17.33, "rev-vdW-DF2": -15.64, "RPBE": -13.99}], "agreement": {"margin": 0.03, "rev-vdW-DF2 against r²SCAN+rVV10": {"on_each_member's_sign": {"agree": 51, "disagree": 0}, "on_each_pair's_order": {"agree": 1239, "disagree": 26, "too_close_to_tell": 10}, "mean_difference": 0.805, "mean_absolute_difference_as_percent_of_the_mean_size": 9.8, "mean_absolute_difference_in_changes_between_members_as_percent_of_their_mean_size": 10.6}, "HSE06-D3(BJ) against r²SCAN+rVV10": {"on_each_member's_sign": {"agree": 17, "disagree": 0}, "on_each_pair's_order": {"agree": 129, "disagree": 3, "too_close_to_tell": 4}, "mean_difference": 0.255, "mean_absolute_difference_as_percent_of_the_mean_size": 6.5, "mean_absolute_difference_in_changes_between_members_as_percent_of_their_mean_size": 14.3}, "ωB97M-V against r²SCAN+rVV10": {"on_each_member's_sign": {"agree": 9, "disagree": 0}, "on_each_pair's_order": {"agree": 34, "disagree": 1, "too_close_to_tell": 1}, "mean_difference": -0.0344, "mean_absolute_difference_as_percent_of_the_mean_size": 3.4, "mean_absolute_difference_in_changes_between_members_as_percent_of_their_mean_size": 11.2}, "RPBE against r²SCAN+rVV10": {"on_each_member's_sign": {"agree": 48, "disagree": 3}, "on_each_pair's_order": {"agree": 1222, "disagree": 43, "too_close_to_tell": 10}, "mean_difference": 1.83, "mean_absolute_difference_as_percent_of_the_mean_size": 21.5, "mean_absolute_difference_in_changes_between_members_as_percent_of_their_mean_size": 14.4}}}]}